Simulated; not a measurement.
{"formula": "TaO", "space_group": "Pm-3m", "property": "phonon-limited electrical resistivity", "method": {"name": "Harmonic phonons and their coupling to the electrons by linear response in PBEsol, with spin–orbit coupling, and then the Boltzmann equation, whose result our own script scales to the converged plasma energy", "program": "dft", "known_error": "In our tests on 16 heavy metals it gave 0.6 to 1.3 times the measured resistivities, and typically 0.85 times."}, "notes": ["The mesh of phonons stands for a supercell 13 Å wide. The electrons' smearing of 0.4 eV, with which the phonons were calculated, can hide a weak charge-density wave. For the sums over the Fermi surface, the phonons and their coupling were interpolated onto a much denser mesh.", "The wire is a square one along an edge of the cubic cell, whose walls scatter every electron diffusely. Wires in other directions may differ: in our two tests on cubic metals, they gave up to 7% more in NiAl, and about twice as much in ReO₃.", "In our tests on 19 superconductors, which were without spin–orbit coupling, λ in PBEsol missed the value inferred from experiment by a factor of 1.4 on average.", "It's in PBEsol since we don't run r²SCAN's linear response with spin–orbit coupling."], "caution": "Some of these results are doubtful; see the notes after them.", "structure": {"cell": {"a": 4.208}, "sites": [["Ta", "3c", 0, 0.5, 0.5], ["O", "3d", 0.5, 0, 0]], "relaxed_in": "r²SCAN", "starting_structure": "a calculated one from the Alexandria database"}, "values": {"resistivity_300K_microohm_cm": 19, "resistivity_rise_300K_percent_per_K": 0.39, "resistivity_77K_microohm_cm": 2.6, "resistivity_of_8nm_wire_along_best_of_three_axes_300K_microohm_cm": 35, "current_weighted_mean_free_path_300K_nm": 6.2, "drude_lifetime_300K_fs": 9.0, "electronic_thermal_conductivity_by_wiedemann_franz_300K_W_per_m_K": 38, "plasma_energy_eV": 5.3, "root_mean_square_fermi_speed_1e6_m_per_s": 0.65, "states_of_both_spins_at_fermi_level_per_eV_per_atom": 0.31, "electron_phonon_coupling_lambda": 0.48, "transport_electron_phonon_coupling": 0.51, "phonon_energy_below_which_half_of_the_transport_coupling_lies_meV": 17, "phonon_energy_below_which_half_of_the_resistivity_at_77K_lies_meV": 16}, "ground_state": {"method": "r²SCAN", "program": "dft", "energy_above_hull_meV_per_atom": 23, "magnetic_order": "none"}, "notes_on_the_results": {"notes": ["The values aren't for the structure given, but for the one to which it relaxes again in PBEsol without spin–orbit coupling, where its volume is 1.2% smaller.", "In μΩ cm, the resistivity is 1207 times the transport coupling, λ_tr, over the square of the plasma energy in eV, times 0.91 for how fully 300 K excites the phonons, and times 0.97 for the rest: the current favours the states that scatter least, and the bands change within kT of the Fermi level. The rise with temperature and the value at 77 K are by Ziman's formula, which at 77 K lay 10 to 80% above the full Boltzmann equation in our tests.", "The mean free path isn't scaled to the converged plasma energy, and its convergence with the mesh for the Fermi surface wasn't checked. With an eighth of the points on the mesh for the Fermi surface, the resistivity comes out within 1%, and the wire's differs by under 1%. The full mesh's density of states is within 3% of the converged one. The phonons' own mesh wasn't refined. The phonons were calculated directly at none of the wavevectors that would double the primitive cell, so an instability there could be missed."]}, "run_times": {"this_property": ["PBEsol single point, 2 runs (6 atoms): 4 s (128 k-points) and 5 s (1,372 k-points) on 4 vCPUs (AMD EPYC).", "PBEsol relaxation (6 atoms, 500 k-points, 5 steps): 6 s on 4 vCPUs (AMD EPYC).", "PBEsol+SOC DFPT electron–phonon coupling with its ground state, Boltzmann resistivity and Eliashberg equations (6 atoms, 9×9×9 k-mesh, 3×3×3 q-mesh, 24×24×24 fine k- and q-mesh): 7.4 min on 60 vCPUs (Intel Xeon).", "Together these used 7.5 vCPU-hours."]}}